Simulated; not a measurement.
{"formula": "KTlTe", "space_group": "Pnma", "property": "electric field gradients and quadrupole couplings", "method": {"name": "r²SCAN+rVV10", "program": "dft", "known_error": "In our tests on 74 crystals, 83 quadrupole couplings of various elements lay typically 10% from the measured ones, and within 25% four times in five, though small ones can be far off."}, "notes": ["The gradients are for atoms at rest. Vzz is the tensor's principal value of largest size. A coupling is the size of eQVzz/h, for the isotope's tabulated quadrupole moment Q (Stone, IAEA, INDC(NDS)-0833, 2021).", "Spin–orbit coupling is left out, which can move the gradients at and beside Tl and Te. In our tests it moved some heavy elements' by next to nothing, and Bi's in Bi₂Se₃ by over half.", "We haven't compared a gradient at Tl with measurement, so the known error doesn't cover it.", "The remaining notes are on the crystal's structure and ground state.", "Without spin–orbit coupling, a narrow gap in r²SCAN+rVV10 of a compound of Sb, Te, Hg or Tl can be too wide as well as too narrow.", "With spin–orbit coupling a gap in r²SCAN+rVV10 is usually too narrow, so it needn't be nearer the real one than the gap without."], "caution": "Some of these results are doubtful; see the notes after them.", "values": {"sites": {"K": {"Vzz_1e21_V_per_m2": 1.18, "asymmetry": 0.3, "Vzz_axis": "at 71° to its shortest bond (to Te)", "isotope": "39K", "quadrupole_coupling_size_MHz": 1.71, "highest_NQR_line_MHz": 0.87}, "Tl": {"Vzz_1e21_V_per_m2": 3.37, "asymmetry": 0.89}, "Te": {"Vzz_1e21_V_per_m2": 8.58, "asymmetry": 0.95}}}, "structure": {"cell": {"a": 7.941, "b": 5.05, "c": 11.029}, "sites": [["K", "4c", 0.0323, 0.25, 0.1847], ["Tl", "4c", 0.1694, 0.25, 0.5731], ["Te", "4c", 0.2686, 0.25, 0.8907]], "relaxed_in": "r²SCAN+rVV10", "starting_structure": "a calculated one from the Open Quantum Materials Database"}, "ground_state": {"method": "r²SCAN+rVV10", "program": "dft", "energy_above_hull_meV_per_atom": 10, "magnetic_order": "none"}, "notes_on_the_results": {"notes": ["Where the asymmetry is near 1, Vzz's sign and axis say little.", "The remaining notes are on the crystal's structure and ground state.", "The crystal lies 10 meV per atom above another structure of this formula, one built by analogy with a form of CsKTe, in space group Pnma too but with its atoms arranged differently."]}, "run_times": {"this_property": ["r²SCAN+rVV10 single point with electric field gradients (12 atoms, 96 k-points): 15 s on 4 vCPUs (AMD EPYC)."]}}